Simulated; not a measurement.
{"formula": "Li4ZnMnO6", "space_group": "C2", "property": "relaxed structure and formation energy", "method": {"name": "r²SCAN+U (U = 1.7 eV on Mn)", "program": "dft", "known_error": "On oxides and halides with a U in our tests, it missed measured formation enthalpies by 0.03 eV per atom and volumes by 1% on average. Its competing phases and elements may have used any of our builds. Put on one zero, their energies agreed within 0.13 meV per atom in nine of ten, but about one magnetic run in fifty ended in another state."}, "notes": ["A learned potential took the relaxation's first steps, and DFT finished it. No distortion of lower symmetry was looked for, except any that an order of spins or orbitals brings, so the crystal may be unstable against one.", "The hull is built from a list of measured and predicted phases of these elements, in the same method. Most of those were relaxed by a learned potential and then loosely by DFT, which in a few left the potential's cell as it was.", "The energies of the metals with a U, and of O₂, F₂ and Cl₂, each have a shift that is fitted to measured formation enthalpies.", "A label such as Li1 counts that element's sites, in the structure's order.", "The formation energy is relative to bcc Li, hcp Zn, Mn's fitted energy and O₂'s fitted energy.", "Our list of phases has no other structure of this formula, so none was compared.", "Its gap is called direct or indirect in the zone of the magnetic cell, which is twice as large as the crystal's primitive cell and folds its bands.", "In our tests on oxides, the gap in r²SCAN with a U missed measured ones by 0.5 eV on average, and was about as often too wide as too narrow.", "r²SCAN+U can choose the wrong magnetic order, or give one to a crystal that really has none."], "caution": "Some of these results are doubtful; see the notes after them.", "structure": {"cell": {"a": 5.002, "b": 8.63, "c": 5.036, "beta": 109.91}, "sites": [["Li", "2a", 0, 0, 0], ["Li", "2a", 0, 0.3241, 0], ["Li", "2a", 0, 0.671, 0], ["Li", "2b", 0, 0.1636, 0.5], ["Zn", "2b", 0, 0.8292, 0.5], ["Mn", "2b", 0, 0.497, 0.5], ["O", "4c", 0.222, 0.6562, 0.735], ["O", "4c", 0.234, 0.4887, 0.2733], ["O", "4c", 0.2448, 0.3447, 0.729]], "relaxed_in": "r²SCAN+U (U = 1.7 eV on Mn)", "before_relaxation": {"source": "a calculated one from the Open Quantum Materials Database", "space_group": "C2", "cell": {"a": 5.024, "b": 8.707, "c": 4.981, "beta": 109.92}, "sites": [["Li", "2a", 0, 0, 0], ["Li", "2a", 0, 0.3205, 0], ["Li", "2a", 0, 0.6682, 0], ["Li", "2b", 0, 0.1639, 0.5], ["Zn", "2b", 0, 0.8288, 0.5], ["Mn", "2b", 0, 0.4966, 0.5], ["O", "4c", 0.2285, 0.655, 0.7377], ["O", "4c", 0.234, 0.491, 0.267], ["O", "4c", 0.2427, 0.3424, 0.7334]]}}, "values": {"formation_energy_eV_per_atom": -1.822, "energy_above_hull_meV_per_atom": 96, "band_gap_eV": 0.46, "gap_is_direct": false, "least_direct_gap_eV": 0.53, "density_g_per_cm3": 3.97, "volume_Å3_per_atom": 8.52, "magnetic_order": "antiferromagnetic", "kind_of_order_is_decided_in_this_method": true, "net_moment_μB_per_formula_unit": 0.0, "dimensions_of_bonding": 3, "is_polar": true, "nearest_neighbours_Å": {"Mn–O": 1.89, "Zn–O": 1.98, "Li–O": 2.01}, "neighbours": {"Li1, Li2, Li3 and Li4": "6 O at 2.01 to 2.22 Å [LiO₆ octahedron, angles 80 to 99°]", "Zn": "6 O (2 at 1.98 and 4 at 1.99 Å) [ZnO₆ octahedron, angles 81 to 93°]", "Mn": "6 O (2 at 1.89 and 4 at 1.90 Å) [MnO₆ octahedron, angles 86 to 93°]", "O1, O2 and O3": "1 Mn at 1.89 to 1.90 Å, 1 Zn at 1.98 to 1.99 Å and 4 Li at 2.01 to 2.22 Å"}, "shortest_distances_of_other_pairs_Å": {"Li–Li": 2.8, "Li–Zn": 2.86, "Zn–Mn": 2.87, "Li–Mn": 2.88}, "lowest_mixture_of_other_formulas": [{"formula": "Li2MnO3", "space_group": "C2/m", "share_of_atoms": 0.5, "formation_energy_eV_per_atom": -2.198, "structure_is_from": "the Materials Project"}, {"formula": "Li2O2", "space_group": "P6_3/mmc", "share_of_atoms": 0.333, "formation_energy_eV_per_atom": -1.602, "structure_is_from": "the Materials Project"}, {"formula": "ZnO", "space_group": "P6_3mc", "share_of_atoms": 0.167, "formation_energy_eV_per_atom": -1.71, "structure_is_from": "the Materials Project"}], "energy_above_that_mixture_meV_per_atom": 96}, "notes_on_the_results": {"notes": ["Through their 6 O, Li1 to Li3 each share edges with 8 Li, 2 Zn and 2 Mn, and corners with 2 Li (Li–O–Li 171 to 172°), 2 Zn and 2 Mn. Through its 6 O, Li4 shares edges with 6 Li, 3 Zn and 3 Mn, and corners with 6 Li (Li–O–Li 171 to 172°). Through its 6 O, Zn shares edges with 9 Li and 3 Mn, and corners with 6 Li. Through its 6 O, Mn shares edges with 9 Li and 3 Zn, and corners with 6 Li.", "Occupations of the d shells' natural orbitals, out of 1 for each spin, with U = 1.7 eV on Mn: Mn, majority 1.00 × 2, 0.99, 0.46 × 2 and minority 0.34 × 2, 0.14 × 2, 0.13.", "The electrons with a U may settle in several states, and this is the lowest that a search found in this cell."]}, "run_times": {"relaxation_and_ground_state": ["The learned potential PET-OMat, first guess at the structure, which DFT may not use (12 atoms): 7 s on 4 vCPUs (Intel Xeon).", "r²SCAN+U single point, 21 runs: from 8 s (12 atoms, 192 k-points, light settings) to 46 s (12 atoms, 192 k-points, spin-polarised, light settings) on 4 vCPUs, summing to 8.3 min.", "r²SCAN+U single point, 13 runs (spin-polarised): from 12 s (24 atoms, 96 k-points, light settings) to 58 s (24 atoms, 500 k-points) on 16 vCPUs, summing to 4.9 min.", "r²SCAN+U search for the lowest filling of the orbitals, 2 runs (spin-polarised, light settings): 11 s (12 atoms, 3×3×3 k-mesh) and 18 s (24 atoms, 12 k-points) on 4 vCPUs.", "r²SCAN+U relaxation, 2 runs (spin-polarised): 18 s (12 atoms, 192 k-points, 6 steps) and 1.8 min (24 atoms, 500 k-points, 5 steps) on 16 vCPUs (Intel Xeon).", "r²SCAN+U single point with band energies, 3 runs (24 atoms, 500 k-points, spin-polarised): from 40 s (bands at 56 k-points) to 72 s (bands at 204 k-points) on 16 vCPUs (Intel Xeon), summing to 2.9 min.", "Together these used 3.2 vCPU-hours."]}}